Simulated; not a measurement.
{"title": "A matched pair for the selective deposition of Ru: Ru(PhEt)(Et-chd), with butanal as the inhibitor, on TiN(100) and on Si₃N₄", "precursor": "Ru(PhEt)(Et-chd) [(1-ethyl-1,4-cyclohexadiene)(ethylbenzene)ruthenium]", "inhibitor": "butanal", "co-reactant": "H₂ [hydrogen]", "series": ["Selective deposition: each precursor, after butanal, on two surfaces. The first is bare TiN(100), and the second is amorphous Si₃N₄ with 4.3 NH₂ and 4.3 NH per nm²", "Selective deposition: Ru(PhEt)(Et-chd) [(1-ethyl-1,4-cyclohexadiene)(ethylbenzene)ruthenium], after each inhibitor, on two surfaces. The first is bare TiN(100), and the second is amorphous Si₃N₄ with 4.3 NH₂ and 4.3 NH per nm²"], "method": "Plane-wave PAW DFT, on periodic slabs. Learned potentials quenched any glass and proposed the poses and paths, and r²SCAN+rVV10 refined the lowest, so it gives the structures, bond lengths and charges. The other functionals' energies are single points on those structures, with hybrids only where the slab has a gap. A lower pose or path may exist, and only a few sorts of first reaction were searched. On a layer those were up to three sorts at what is left of the surface, and one attack on the inhibitor.", "known_errors": "Such calculations failed our test of whether they predict a measured selectivity. A kinetic rule, which we fixed beforehand, turned their energies into a call of growth on one surface, on the other, or with no selectivity. It was right for 22 of 50 published cases (44%), where always saying “no selectivity” is right for 25. Of the 25 selective cases it got 6 and had 3 backwards, and it called 9 of the other 25 selective. Where all the functionals agreed it was right for 19 of 38. On 24 further cases it got 11, as does that same guess. This tests the slabs, the energies and that rule together, and says nothing of any one energy's accuracy. The simpler comparisons of rates that are given here weren't tested themselves, and neither they nor the methods' agreement should be read as a forecast of whether or where a film grows. Each surface is one small, ideal patch, which is taken to stay as it is. A rate is that of the most reactive site that was found, however scarce, so a face with few such sites can seem as reactive as one with many. Steps, grain boundaries, dirt, later reactions, the precursor's decomposition in the gas and the growth of nuclei are left out, so a ratio of first steps' rates isn't a film's selectivity. This method's transition states missed our check against measurements: r²SCAN+rVV10 put 18 of 19, mostly of small molecules on silicon and metals, lower against the gas than experiments do, and was off by 0.38 eV on average (76% of their mean size, or 3.7 decades in a rate at 250 °C), and rev-vdW-DF2 by 0.30 eV (59%). A second check judged r²SCAN+rVV10's mean errors by pass marks that we fixed beforehand. Its measurements are mostly of small molecules, and its desorptions mostly of weakly bound ones, near 200 K. The 55 free-energy barriers to desorption from metals were 22% off, mostly too high, which passes, but is no better than guessing one value for all (rev-vdW-DF2 was 30% off, mostly too low, and misses). Without Au and Ag r²SCAN+rVV10's error is 32%, which would miss. The 31 on bare oxides and graphite were 18% off, which passes (rev-vdW-DF2 was 29% off, and misses). The 20 prefactors of desorption were 1.5 decades off, mostly too high, which only just passes, but is no better than guessing one value for all. The 16 free-energy barriers to a first reaction on metals were 26% off, mostly too low, which misses (rev-vdW-DF2 was 26% off, mostly too low, and misses). The 14 free-energy barriers to a layer's decomposition on metals were 51% off, mostly too high, which misses, and is no better than guessing one value for all (rev-vdW-DF2 was 50% off, and misses). The worst was four times too high, in a perfect layer that left its fragments no free site, and 3 more layers gave no value. The 10 chances that a precursor reacts at a collision were 4.2 decades off, too high in 8, which misses, and is no better than guessing one value for all (rev-vdW-DF2 was 4.0 decades off, too high in 8, and misses). About half of those references are our estimates from the dose that saturates a face, whereas the calculation is for its best site. The 12 chances that H₂ or CH₄ reacts at a collision with a metal were 1.6 decades off, too high in 12, which passes (rev-vdW-DF2 was 1.0 decades off, too high in 10, and passes). The 43 full layers' densities were 27% off, which misses. On metals the outcome was right for 42 of 43 molecules that react on heating, and 18 of 27 that leave whole, which misses. Another 5 of its slowest cases hadn't ended. No rate was checked for a precursor of Mo, Ru or Hf, on a native oxide, or for any precursor on a layer. The Si₃N₄ slab isn't in its lowest form. The values here count from the slab as it was prepared, unless they say otherwise.", "definitions": "Energies are electronic ones, in eV, with no zero-point term. A binding energy, a top and a reaction energy count from the surface and the molecule apart, and are negative where they lie lower. A reaction's top is its highest saddle, or what stands in for one, and its products may lie higher still. Its barrier is that top above the whole molecule's bound state, as it's given. No barrier was searched between that state and the gas or a path's start, so the desorption barrier is taken as the binding's size. A reaction's values are those of the site where its path was followed, and its product may lie lower at another. A table of the fastest reaction's rates takes each method's own fastest at each temperature. But on a layer each reaction's way in from the gas was followed too, and gives the top where it's the harder step. A layer's loss counts from the intact layer, with any co-reactant apart. It's that of one of the better-held molecules, so a weaker one may go sooner, and the last ones later. A method that has no value for it is given r²SCAN+rVV10's in the fates. Those and the uptakes are a freshly dosed layer's, before any co-reactant. A star marks what is bound to the surface, and ·H a molecule or ligand that has taken up a hydrogen.", "rates": {"about": "Rates are by transition-state theory, from each named method's energies on r²SCAN+rVV10's structures, with a value for each temperature. The spread is the range of the methods' logarithms. rev-vdW-DF2 and optB88-vdW are close kin, so their agreement shows little. Gases are ideal, with their translation, rigid rotation, symmetry number and spin. Calculated vibrations are r²SCAN+rVV10's harmonic ones, of the whole molecule and of the surface's light atoms that it engages. A small imaginary one counts as real, and any under 50 cm⁻¹ is raised to that. Estimated vibrations come from a rule of ours, which turns a gas's rigid motions into soft vibrations and is fitted to calculated ones, so their prefactors are only typical ones. On 919 calculated states, most of them outside that fit, it misses the free energy's thermal part by 12% on average (about 13-fold in a rate at 280 °C), and by far more with bulky ligands, so it's shifted to match a like calculated state where there is one. For a bulky precursor that is bonded or reacting on an insulator's layer, that shift instead comes from fits of ours to how tightly its structure is held, made on about 4,000 calculated states. With each face left out in turn, they miss those states' thermal part by 5% on average (about threefold in a rate at 250 °C). They're less sure in the most crowded states, and at a top that is no saddle. On a conductor's layer the same fits are used, and are less sure, since they were made on insulators. They're corrected there by half of their mean miss on the clean face, for that precursor or else for others. Every site is taken to cover 0.2 nm², to match the calculated one, to ignore its neighbours and to trap each molecule that strikes it while it's empty. Desorption follows from that by detailed balance. “At once” marks a constant over kT/h, about 10¹³ s⁻¹, where this theory fails and no spread is given. A reaction's rate is how fast an unreacted site is converted for good, if that were its only reaction. A product can fall back until its by-product leaves, or until a further step uses it up, which is assumed to take a second. Only the time that a site spends unreacted is counted, so a rate can exceed that step's. A layer's group that leaves as a molecule counts as lost only once it's in the gas. An H atom that splits off an arriving molecule on a metal is assumed not to return. The rate includes the wait for a molecule, so it can't exceed the collisions, and methods that all reach that limit may still differ on the barrier. Tunnelling, other conformers and a weakly bound molecule's free gliding are left out, so the spread isn't the whole error. These are single steps on an ideal face, and not rates of growth.", "celsius": [150, 250, 350], "pressures_Pa": {"precursor": 10, "inhibitor": 100, "co-reactant": 100}}, "surfaces": {"TiN(100)": {"is": "bare TiN(100)", "work_function_eV": {"r²SCAN+rVV10": 2.79}}, "Si₃N₄": {"is": "amorphous Si₃N₄ with 4.3 NH₂ and 4.3 NH per nm²", "note": "This is one patch of 1.2 nm² of one glass, whose sites differ from each other and from other patches'. Its top has tetrahedra that share an edge, which may be unusually reactive.", "slab's_band_edges_from_the_vacuum_eV": {"r²SCAN+rVV10": {"highest_filled": -4.53, "lowest_empty": -0.76}, "HSE06-D3(BJ)": {"highest_filled": -5.15, "lowest_empty": -0.75}}}}, "precursor_on_the_clean_surfaces": {"TiN(100)": {"cell": "1.16 nm², 104 atoms before the gas, 3×3 k-points and 510 eV", "doubts": ["Some of these results are doubtful; see the notes after them."], "whole_molecule": {"held_by": "no bond or hydrogen bond, going by distances", "shortest_distances_Å": {"its H to the face's Ti": 2.38}, "its_most_stretched_bond": "Ru–C, by 4%", "bader_charge_of_the_bound_molecule_e": -0.11, "binding_energy_eV": {"r²SCAN+rVV10": -1.24, "rev-vdW-DF2": -1.01, "optB88-vdW": -1.31, "spread": "0.30 eV (24%)"}, "vibrations": "calculated", "desorption": {"log10_rate_constant_per_second": {"r²SCAN+rVV10": [4.2, 6.9, 8.7], "rev-vdW-DF2": [7.0, 9.2, 10.6], "optB88-vdW": [3.4, 6.2, 8.1], "spread": [3.6, 3.0, 2.5]}}}, "fastest_reaction_by_r²SCAN+rVV10_at_250_C": {"equation": "Ru(PhEt)(Et-chd) → Ru(PhEt)* + Et-chd*", "doubts": ["Some of these results are doubtful; see the notes after them."], "sort": "scission of its Ru–Et-chd bond", "lengths_at_its_top_Å": {"Ru–C, parting": 2.12}, "bader_charge_of_the_gas's_atoms_at_its_end_e": -0.46, "vibrations": "calculated", "log10_prefactor_per_second_at_250_C": 13.0, "notes_on_the_results": {"doubts": ["Another proposed path, which might be lower, came to nothing in DFT.", "Its saddle is very loose, or another motion's.", "On its path the molecule comes near its periodic image, so the values include that contact.", "Its reaction energy is that of a lower form of the product, to which no way was calculated."]}}, "other_reactions": [{"equation": "Ru(PhEt)(Et-chd) → Ru(Et-chd)* + PhEt*", "notes_on_the_results": {"doubts": ["No path was found."]}}], "notes_on_the_results": {"doubts": ["The bound molecule comes within 2.4 Å of its periodic image, so its energy includes that contact.", "The lowest pose, at -1.90 eV in r²SCAN+rVV10, has one of the molecule's own bonds open. It isn't taken as the bound molecule, as a reaction's path opens such a bond on its way. That can be easy, and a molecule that settles in that pose is held more firmly, and may face higher barriers, than is given.", "No result was reached for scission of its Ru–PhEt bond, which might be fast."]}}, "Si₃N₄": {"cell": "1.16 nm², 105 atoms before the gas, 1×1 k-points and 510 eV", "doubts": ["Some of these results are doubtful; see the notes after them."], "whole_molecule": {"held_by": "no bond or hydrogen bond, going by distances", "shortest_distances_Å": {"its H to the face's Si": 2.91}, "bader_charge_of_the_bound_molecule_e": -0.02, "binding_energy_eV": {"r²SCAN+rVV10": -1.01, "rev-vdW-DF2": -0.88, "optB88-vdW": -1.17, "HSE06-D3(BJ)": -1.16, "ωB97M-V": -1.13, "spread": "0.29 eV (29%)"}, "vibrations": "calculated", "desorption": {"log10_rate_constant_per_second": {"r²SCAN+rVV10": [7.4, 9.5, 10.8], "rev-vdW-DF2": [8.9, 10.7, 11.9], "optB88-vdW": [5.5, 7.9, 9.5], "HSE06-D3(BJ)": [5.7, 8.1, 9.7], "ωB97M-V": [8.3]}}}, "fastest_reaction_by_r²SCAN+rVV10_at_250_C": {"equation": "Ru(PhEt)(Et-chd) → Ru(PhEt)* + Et-chd", "doubts": ["Its top is the highest structure on the lowest way through all that DFT's search calculated, and may be no true saddle.", "Some of these results are doubtful; see the notes after them."], "sort": "loss of its Et-chd to the gas", "lengths_at_its_top_Å": {"Ru–C, parting": 4.72, "Ru–N, forming": 2.32}, "desorption_barrier_of_the_by_product_eV": {"rev-vdW-DF2": 0.47, "optB88-vdW": 0.73, "HSE06-D3(BJ)": 0.61}, "vibrations": "calculated", "log10_prefactor_per_second_at_250_C": 15.1, "notes_on_the_results": {"doubts": ["An approximate top stands in for its transition state, so its rate is rough.", "The total spin changes on its way, and that crossing wasn't calculated."]}}, "other_reactions": [{"equation": "N–H* + Ru(PhEt)(Et-chd) → N–Ru(PhEt)(Et-chd·H)*", "doubts": ["Some of these results are doubtful; see the notes after them."], "notes_on_the_results": {"doubts": ["At 250 °C its product mostly falls back.", "Its path passes through a reacted state 0.4 eV below its product in r²SCAN+rVV10, in which the new bonds aren't yet those of the equation. The reaction may stop there, and that earlier step has no rate of its own here."]}}, {"equation": "N–H* + Ru(PhEt)(Et-chd) → N–Ru(Et-chd)(PhEt·H)*", "doubts": ["Some of these results are doubtful; see the notes after them."], "notes_on_the_results": {"doubts": ["At 250 °C its product mostly falls back.", "On its path the molecule comes near its periodic image, so the values include that contact."]}}], "notes_on_the_results": {"doubts": ["The bound molecule comes within 2.9 Å of its periodic image, so its energy includes that contact."]}}}, "inhibitor_on_the_clean_surfaces": {"TiN(100)": {"cell": "1.16 nm², 104 atoms before the gas, 3×3 k-points and 540 eV", "whole_molecule": {"held_by": "1 bond between its O and the face's Ti and 1 bond between its C and the face's Ti", "shortest_distances_Å": {"its O to the face's Ti": 1.83, "its C to the face's Ti": 2.26}, "its_most_stretched_bond": "C–O, by 19%", "bader_charge_of_the_bound_molecule_e": -1.01, "binding_energy_eV": {"r²SCAN+rVV10": -1.59, "rev-vdW-DF2": -1.19, "optB88-vdW": -1.39, "spread": "0.40 eV (25%)"}, "vibrations": "calculated", "desorption": {"log10_prefactor_per_second_at_250_C": 18.6, "log10_rate_constant_per_second": {"r²SCAN+rVV10": [0.4, 3.9, 6.2], "rev-vdW-DF2": [5.1, 7.7, 9.4], "optB88-vdW": [2.8, 5.8, 7.9], "spread": [4.7, 3.8, 3.2]}}}, "fastest_reaction_by_r²SCAN+rVV10_at_250_C": {"equation": "butanal → C₄H₇O* + H*, by C–H scission, on the face's metal atoms", "doubts": ["Some of these results are doubtful; see the notes after them."], "sort": "scission of one of its C–H bonds on the face's metal atoms", "lengths_at_its_top_Å": {"C–H, parting": 1.64}, "bader_charge_of_the_gas's_atoms_at_its_end_e": -1.18, "vibrations": "calculated", "log10_prefactor_per_second_at_250_C": 13.5, "notes_on_the_results": {"doubts": ["By r²SCAN+rVV10 at 250 °C its H could return within a second, so its rate holds only if that H is carried off."]}}, "other_reactions": [{"equation": "butanal → C₄H₈O*, with new covalent bonds", "notes_on_the_results": {"doubts": ["At 250 °C its product mostly falls back."]}}, {"equation": "butanal → C₄H₇O* + H*, by C–H scission, with the H going to the face's N", "notes_on_the_results": {"doubts": ["At 250 °C its product mostly falls back."]}}]}, "Si₃N₄": {"cell": "1.16 nm², 105 atoms before the gas, 1×1 k-points and 540 eV", "whole_molecule": {"held_by": "1 hydrogen bond between its O and the face's H", "shortest_distances_Å": {"its O to the face's H": 2.05}, "bader_charge_of_the_bound_molecule_e": -0.04, "binding_energy_eV": {"rev-vdW-DF2": -0.63, "optB88-vdW": -0.8, "HSE06-D3(BJ)": -0.74, "ωB97M-V": -0.75}, "vibrations": "calculated", "desorption": {"log10_prefactor_per_second_at_250_C": 17.0, "log10_rate_constant_per_second": {"r²SCAN+rVV10": [9.8, 11.2, 12.1], "rev-vdW-DF2": [10.9, 12.0, 12.8], "optB88-vdW": [11.4], "HSE06-D3(BJ)": [9.5, 11.0, 11.9], "ωB97M-V": [9.4, 10.9, 11.8]}}}, "fastest_reaction_by_r²SCAN+rVV10_at_250_C": {"equation": "butanal → C₄H₈O*, with new covalent bonds", "sort": "a reaction in which the face's Si–N bond parts", "lengths_at_its_top_Å": {"Si–N, parting": 1.89, "O–Si, forming": 2.53, "C–N, forming": 1.55}, "bader_charge_of_the_gas's_atoms_at_its_end_e": -0.49, "vibrations": "calculated", "log10_prefactor_per_second_at_250_C": 11.2}, "other_reactions": [{"equation": "N–H* + butanal → N–(butanal·H)* (one of its paths)", "doubts": ["Some of these results are doubtful; see the notes after them."], "notes_on_the_results": {"doubts": ["At 250 °C its product mostly falls back.", "A neighbouring proton served, and at the path's end its group hasn't got the reacting group's own in return.", "Its reaction energy is that of a lower form of the product, to which no way was calculated."]}}, {"equation": "N–H* + butanal → N–(butanal·H)* (one of its paths)", "doubts": ["Some of these results are doubtful; see the notes after them."], "notes_on_the_results": {"doubts": ["Its reaction energy is that of a lower form of the product, to which no way was calculated."]}}, {"equation": "NH₂* + butanal → N=C₄H₈* + H₂O"}]}}, "inhibitor_layers": {"TiN(100)": {"form": "a layer of C₄H₇O from butanal, held by O–Ti bonds (butanal → C₄H₇O* + ½ H₂)", "molecules_in_the_cell": 10, "molecules_per_nm2": 5.6, "height_Å": 6.5, "bonds_to_the_face": {"O–Ti": {"for_each_molecule": 1.0, "mean_Å": 1.87}, "C–Ti": {"for_each_molecule": 0.2, "mean_Å": 2.59}}, "share_of_the_face_hidden_from_above": 0.99, "widest_opening_from_above_Å": 0.6, "widest_opening_with_one_missing_Å": 0.5, "energy_of_adding_the_first_eV": {"r²SCAN+rVV10": -1.5, "rev-vdW-DF2": -1.24, "optB88-vdW": -1.39, "spread": "0.26 eV (17%)"}, "loss_by_H₂": {"equation": "C₄H₇O* + H₂ → butanal + H*", "doubts": ["Some of these results are doubtful; see the notes after them."], "note": "In r²SCAN+rVV10 its top is crossed far faster than this, and the rate is set by the escape of what leaves.", "reaction_energy_with_the_by_product_adsorbed_eV": {"r²SCAN+rVV10": 0.52, "rev-vdW-DF2": 0.58, "optB88-vdW": 0.53, "spread": "0.06 eV (12%)"}, "reaction_energy_with_the_by_product_in_the_gas_eV": {"rev-vdW-DF2": 1.54, "optB88-vdW": 1.75}, "vibrations": "calculated", "log10_rate_per_molecule_per_second": {"r²SCAN+rVV10": [-11.5, -7.4, -4.7], "rev-vdW-DF2": [-8.9, -5.3, -3.1], "optB88-vdW": [-11.4, -7.3, -4.7], "spread": [2.6, 2.1, 1.6]}, "notes_on_the_results": {"doubts": ["The layer is crowded, in that its weakest molecule gains 0.4 eV less than a lone one in r²SCAN+rVV10. Any one molecule's loss can relieve that, so a fast loss may only thin the layer."]}}}, "Si₃N₄": {"doubts": ["Some of these results are doubtful; see the notes after them."], "height_Å": 5.4, "bonds_to_the_face": {"C–N": {"mean_Å": 1.43}, "O–Si": {"mean_Å": 1.67}}, "face's_protons_left_in_the_cell": {"N–H": 15}, "energy_of_adding_the_first_eV": {"r²SCAN+rVV10": -1.64, "rev-vdW-DF2": -1.47, "optB88-vdW": -1.55, "HSE06-D3(BJ)": -1.67, "ωB97M-V": -1.63, "spread": "0.20 eV (12%)"}, "notes_on_the_results": {"doubts": ["By r²SCAN+rVV10 this form wouldn't be taken up in 100 s at 100 Pa and then stay for a second, between 100 and 300 °C, so the layer may not form.", "The layer that we call full hides 18% of the face, not counting the face's own groups, and has an opening 9.6 Å wide. One more molecule can be added, and only our criterion on its energy stops the layer there."]}}}, "precursor_on_a_full_layer": {"TiN(100)": {"cell": "1.78 nm², with 280 atoms in the slab and its layer, 2×2 k-points and a cutoff of 540 eV", "not_searched": ["The clean face's reaction Ru(PhEt)(Et-chd) → Ru(Et-chd)* + PhEt* wasn't searched here."], "whole_molecule": {"held_by": "no bond or hydrogen bond, going by distances", "shortest_distances_Å": {"its H to an inhibitor's H": 2.24}, "height_of_its_Ru_above_the_undisturbed_layer's_highest_heavy_atom_Å": 2.5, "bader_charge_of_the_bound_molecule_e": 0.0, "binding_energy_eV": {"r²SCAN+rVV10": -0.6, "rev-vdW-DF2": -0.55, "optB88-vdW": -0.86, "spread": "0.31 eV (52%)"}, "vibrations": "estimated", "desorption": {"log10_rate_constant_per_second": {"r²SCAN+rVV10": ["at once", "at once", "at once"], "rev-vdW-DF2": ["at once", "at once", "at once"], "optB88-vdW": [10.2, 11.9, 13.1]}}}}, "Si₃N₄": {"note": "These take the layer as given, though r²SCAN+rVV10 doesn't show it to stay at 150 or 250 or 350 °C.", "cell": "1.16 nm², with 118 atoms in the slab and its layer, 1×1 k-points and a cutoff of 540 eV", "doubts": ["Some of these results are doubtful; see the notes after them."], "not_searched": ["The clean face's reaction N–H* + Ru(PhEt)(Et-chd) → N–Ru(PhEt)(Et-chd·H)* wasn't searched here."], "whole_molecule": {"held_by": "no bond or hydrogen bond, going by distances", "shortest_distances_Å": {"its H to the face's Si": 2.83}, "height_of_its_Ru_above_the_undisturbed_layer's_highest_heavy_atom_Å": -1.5, "bader_charge_of_the_bound_molecule_e": 0.0, "binding_energy_eV": {"r²SCAN+rVV10": -1.05, "rev-vdW-DF2": -0.94, "optB88-vdW": -1.3, "HSE06-D3(BJ)": -1.18, "spread": "0.36 eV (34%)"}, "vibrations": "estimated", "desorption": {"log10_prefactor_per_second_at_250_C": 19.1, "log10_rate_constant_per_second": {"r²SCAN+rVV10": [7.9, 10.1, 11.5], "rev-vdW-DF2": [9.2, 11.1], "optB88-vdW": [4.9, 7.7, 9.5], "HSE06-D3(BJ)": [6.4, 8.9, 10.5]}}}, "other_reactions": [{"equation": "N–H* + Ru(PhEt)(Et-chd) → N–Ru(Et-chd)(PhEt·H)*", "doubts": ["Some of these results are doubtful; see the notes after them."], "r²SCAN+rVV10": {"reaction_energy_eV": 0.26}, "notes_on_the_results": {"doubts": ["At 250 °C its product mostly falls back.", "Its saddle wasn't followed down to the reactants and the products."]}}], "notes_on_the_results": {"doubts": ["D3's coefficients for Ru switch near these structures, by a step of about 0.14 eV for each such atom, so HSE06-D3(BJ)'s values are less sure."]}}}, "precursor_on_a_layer_with_one_molecule_missing": {"TiN(100)": {"cell": "1.78 nm², with 268 atoms in the slab and its layer, 2×2 k-points and a cutoff of 540 eV", "not_searched": ["The clean face's reaction Ru(PhEt)(Et-chd) → Ru(Et-chd)* + PhEt* wasn't searched here."], "whole_molecule": {"held_by": "no bond or hydrogen bond, going by distances", "shortest_distances_Å": {"its C to an inhibitor's H": 2.63}, "height_of_its_Ru_above_the_undisturbed_layer's_highest_heavy_atom_Å": 1.5, "bader_charge_of_the_bound_molecule_e": 0.01, "binding_energy_eV": {"r²SCAN+rVV10": -0.76, "rev-vdW-DF2": -0.58, "optB88-vdW": -0.92, "spread": "0.34 eV (45%)"}, "vibrations": "estimated", "desorption": {"log10_prefactor_per_second_at_250_C": 19.1, "log10_rate_constant_per_second": {"r²SCAN+rVV10": [11.4, 12.9, "at once"], "rev-vdW-DF2": ["at once", "at once", "at once"], "optB88-vdW": [9.4, 11.3, 12.5]}}}}, "Si₃N₄": "The cell holds one molecule, so this is the clean surface."}, "comparison": {"about": "These are calculated steps on ideal slabs, and no forecast of whether or where a film grows, even where the methods agree. A rule that we built on such steps called 22 of 50 published cases of selective deposition rightly (44%), where always saying “no selectivity” gets 25. What follows comes from the same states as the rates above. The precursor's uptake is how often an empty site gains it for at least a second. Where the bound molecule stays that long, every collision is assumed to count, less any that a calculated saddle before that state turns back. Otherwise it's the collisions times the chance of its likeliest reaction that leaves its central atom there. It has a range where a product can fall back or carry that atom off, or where the whole molecule, if it ignored its neighbours, would fill most sites but leaves within a second, as the further step that uses that state up takes a second or no time. Where r²SCAN+rVV10 has a by-product leave within that second, its calculated exit is the further step, and gives no range. By our own criterion the inhibitor stays where a lone molecule takes the layer's form within 100 s at 100 Pa, and then can't return to the gas within a second. A form that loses an H to a metal, or an acidic one to a bare metallic nitride's N or a metal's adsorbed O (whose hop to the metal is assumed), stays instead unless it's over 0.2 eV uphill in free energy, with that H adsorbed or gone as H₂ at 0.1 Pa, and always where we lack the H's energy. The layer is then taken to be complete, unless heat removes one of its molecules, or takes one over the top of a scission on a metal (other than a β hydrogen's), within a second, which may only thin it, and the precursor then has no rate. Nor has it where a form that wouldn't last crosses such a top, or loses one of two fragments other than H, sooner than it returns to the gas. Otherwise, where no form stays the surface is taken to be clean, though a few molecules may still break there, and where only another form does, whose layer wasn't calculated, the precursor has no rate. A layer is full by our own cut-off on what a further molecule gains, and a missing molecule's site is as it was before the inhibitor came. Further bonds, cross-links and reactions of a molecule's leftover ligands are left out, and only a few sorts of loss were searched. A form that has given off a by-product is assumed not to return, though on a hydroxylated oxide it might, by taking a neighbouring OH's proton.", "the_inhibitor's_fate": {"TiN(100)": {"note": "These leave out its decomposition, which has no calculated rate.", "r²SCAN+rVV10": ["stays unless it decomposes", "stays unless it decomposes", "stays unless it decomposes"], "rev-vdW-DF2": ["stays unless it decomposes", "stays unless it decomposes", "stays unless it decomposes"], "optB88-vdW": ["stays unless it decomposes", "stays unless it decomposes", "stays unless it decomposes"]}, "Si₃N₄": {"note": "These leave out its decomposition, which has no calculated rate.", "r²SCAN+rVV10": ["reacts too slowly to stay", "reacts too slowly to stay", "reacts too slowly to stay"], "rev-vdW-DF2": ["reacts too slowly to stay", "reacts too slowly to stay", "doesn't stay"], "optB88-vdW": ["reacts too slowly to stay", "reacts too slowly to stay", "doesn't stay"], "HSE06-D3(BJ)": ["reacts too slowly to stay", "reacts too slowly to stay", "stays"], "ωB97M-V": ["reacts too slowly to stay", "reacts too slowly to stay", "reacts too slowly to stay"]}}, "log10_of_the_precursor's_uptake_on_TiN(100)_over_that_on_Si₃N₄": {"without the inhibitor": {"r²SCAN+rVV10": ["8.6 to 10.9", 7.9, 6.2], "rev-vdW-DF2": ["5.5 to 11.6", "4.7 to 8.9", "4.2 to 7.2"], "optB88-vdW": ["5.9 to 18.2", "5.0 to 8.8", "4.4 to 6.5"], "spread": [7.3, 3.2, 2.0]}}, "at_250_C": {"the inhibitor": "By r²SCAN+rVV10, on TiN(100) the inhibitor stays unless it decomposes, and on Si₃N₄ it reacts too slowly to stay. On TiN(100) the layer's form lasts only if the H that it loses is carried off. On TiN(100) no rate is given for the layer's loss by heat. On Si₃N₄ the inhibitor would react in about 10^2.4 s, so a longer dose or a slightly lower barrier would leave some of it.", "without the inhibitor": "By r²SCAN+rVV10, on TiN(100) the precursor is taken up by reacting (Ru(PhEt)(Et-chd) → Ru(PhEt)* + Et-chd*), at about 10^-3 s⁻¹. On TiN(100) that reaction may have an easier way than the one that is given, so the rate may be too low. On TiN(100) a reaction whose path wasn't found could be faster. On Si₃N₄ the precursor is taken up by reacting (Ru(PhEt)(Et-chd) → Ru(PhEt)* + Et-chd), at under 10^-10 s⁻¹. On Si₃N₄ the top is approximate, so the rate is rough. On Si₃N₄ that reaction may have an easier way than the one that is given, so the rate may be too low. Its calculated uptake is at least tenfold faster on TiN(100) by all 3 methods. It's under 10^-4 s⁻¹ on both by rev-vdW-DF2."}}, "run_times": {"about": "Measured hours of all the calculations that this pair draws on, most of which other records share. A card is a GPU.", "programs": ["dft", "dft", "PET-MAD-S 1.6.0", "simple-dftd3 1.7"], "r²SCAN+rVV10": {"core_hours": 2227.02, "card_hours": 2.1}, "rev-vdW-DF2": {"core_hours": 223.15}, "optB88-vdW": {"core_hours": 245.86}, "HSE06-D3(BJ)": {"core_hours": 19.95, "card_hours": 0.22}, "ωB97M-V": {"core_hours": 11.57, "card_hours": 0.33}, "searches, and other runs": {"core_hours": 1019.64, "card_hours": 0.33}}}